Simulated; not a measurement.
{"formula": "CsCu4S3", "space_group": "P4/mmm", "property": "orbital make-up of the electronic states", "method": {"name": "r²SCAN, with Löwdin's projections of the states", "program": "our DFT code", "known_error": "In our tests on 61 crystals, our DFT code and VASP agreed within 0.05 eV on a centre and 1 point on a share nine times in ten, but another choice of orbitals often changes a share by 10 to 60% of itself, and typically moves a centre by 0.1 eV, or by 0.3 for an early metal's d and 0.7 for a metal's p."}, "notes": ["Our DFT code projects the states on free atoms' orbitals, made orthogonal by Löwdin's method, and our own script averages over energy, so counts and shares are approximate.", "A shell's centre is the mean energy of the middle 80% of its filled states, over all its element's atoms, and its marks are the means around their 10% and 90% points. Its count includes its share of the bonds, so a formally empty shell has one too.", "Energies are from the Fermi level, and states are counted down to −12 eV, or −17 for Cs 5p and S 3p. A shell may have gaps between its marks, so its centre is a mean and needn't be a level. Weight in a distant band can pull a mark far out, and the centre too.", "Densities of states are of both spins, and are converged to about 5%, except beside narrow peaks and in dips. Those at the Fermi level are averaged over about 0.1 eV, so beside a steep edge they take in its tail.", "The empty d shell of Cs isn't projected on, though those of Ca, Sr and Ba are. So the other atoms' figures take in part of that weight, and can read up to about a fifth higher than they would beside one of those three.", "The rest of the states lies in shells that aren't named, such as most elements' outer s, or in no orbital, as between the atoms. Most metals' empty p shells aren't projected on, so their neighbours' counts and shares take in part of that weight.", "These states are calculated without spin–orbit coupling, which would split Cs 5p."], "structure": {"cell": {"a": 3.952, "c": 9.67}, "sites": [["Cs", "1a", 0, 0, 0], ["Cu", "4i", 0, 0.5, 0.3525], ["S", "1b", 0, 0, 0.5], ["S", "2h", 0.5, 0.5, 0.2316]], "relaxed_in": "r²SCAN", "starting_structure": "a calculated one from the Materials Project"}, "values": {"filled_shells": {"Cs 5p": {"electrons_per_atom": 6.0, "centre_eV": -9.13, "lower_mark_eV": -9.7, "upper_mark_eV": -8.4}, "Cu 3d": {"electrons_per_atom": 9.7, "centre_eV": -2.36, "lower_mark_eV": -4.2, "upper_mark_eV": -1.0}, "S 3p": {"electrons_per_atom": 5.0, "centre_eV": -4.08, "lower_mark_eV": -6.4, "upper_mark_eV": -0.6}}, "states_at_the_fermi_level_per_eV_per_atom": 0.49, "mean_states_per_eV_per_atom_in_ranges_from_the_fermi_level": {"−1.5 to 0 eV": 0.94, "−0.3 to 0 eV": 0.69, "0 to 0.3 eV": 0.37, "0 to 1.5 eV": 0.083}, "shares_at_the_fermi_level_percent": {"S 3p": 48, "Cu 3d": 47, "the rest": 5}, "states_at_the_fermi_level_per_eV_per_atom_of_its_element": {"Cu 3d": 0.46, "S 3p": 0.63}}, "ground_state": {"method": "r²SCAN", "program": "our DFT code", "energy_above_hull_meV_per_atom": 14, "magnetic_order": "none"}, "notes_on_the_results": {"notes": ["Within 1.5 eV of the Fermi level the density of states, per eV and atom and averaged over about 0.1 eV, is highest (1.74) at −1.35 eV. It stays above half of that from −1.68 to −1.07 eV, which reaches beyond those 1.5 eV. Within 1.5 eV of the Fermi level it is lowest (0.000) at +1.05 eV."]}, "run_times": {"this_property": ["Our DFT code, r²SCAN single point with density of states (8 atoms, 324 k-points, 2,023-point k-mesh for the density of states): 10 s on 16 vCPUs (AMD EPYC)."]}}